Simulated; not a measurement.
{"formula": "K2Na2CeO4", "space_group": "C2/m", "property": "lattice thermal conductivity", "of": {"temperature_K": 600}, "method": {"name": "the phonons' Boltzmann equation with three-phonon, four-phonon and isotope scattering, and wave-like tunnelling between branches, on forces from r²SCAN", "program": "The DFT code, phono3py 4.13 and FourPhonon 1.3, with our own scripts for the force constants", "known_error": "In our test of r²SCAN near 300 K on 7 crystals with such strongly damped phonons, it was typically a factor of 1.4 from the measured value, and mostly too low."}, "notes": ["The crystal is taken as perfectly ordered, and any mixing of its elements on one kind of site, as in a solid solution, would usually lower the conductivity, and greatly if their masses differ widely.", "The conductivity is a mean over directions, for the perfect lattice as it is at 0 K, whether or not that survives to this temperature.", "The force constants were fitted to the forces in 158 randomly displaced supercells, with Born charges found by perturbation theory with r²SCAN.", "The strongest bonds set the cubic forces' share, which says little of a loosely held atom.", "The carriers' medians are weighted by the heat that each mode carries, and that of the free path needn't be the product of the other two. These medians follow whichever modes still carry the heat, so more scattering can raise them.", "Branches are counted from the lowest at each wavevector.", "The phonons' mesh has 1,050 wavevectors, and a listed mode's share of the heat is that of all its equivalent wavevectors together. The modes nearest Γ also stand for the longer waves that the mesh misses, so their shares, and those of the lowest frequencies, depend on the mesh.", "Tunnelling between branches is in the conductivity, and is left out of the shares of the heat and of the medians.", "An element's sites are numbered in the order in which the structure lists them.", "Wavevectors q are in the reciprocal axes of the conventional cell.", "The remaining notes are on the crystal's structure and ground state.", "The gap in r²SCAN is typically 20 to 30% too narrow, by our tests."], "caution": "Some of these results are doubtful; see the notes after them.", "values": {"conductivity_W_per_m_K": 2.1, "conductivity_by_axis_W_per_m_K": {"a": 1.6, "b": 2.8, "c": 1.8}, "principal_conductivities_W_per_m_K": [1.5, 2.1, 2.8], "isotopically_pure_conductivity_W_per_m_K": 2.1, "conductivity_in_100_nm_grains_W_per_m_K": 1.8, "conductivity_by_axis_within_one_100_nm_grain_W_per_m_K": {"a": 1.3, "b": 2.4, "c": 1.4}, "frequency_below_which_heat_is_carried_in_100_nm_grains_cm-1": {"50%": 63, "90%": 238}, "percent_of_heat_by_the_lowest_three_branches_in_100_nm_grains": 72, "lattice_thermal_diffusivity_mm2_per_s": 0.95, "isochoric_heat_capacity_MJ_per_m3_K": 2.25, "heat_carriers": {"median_free_path_nm": 13, "median_speed_km_per_s": 2.9, "median_lifetime_ps": 3.9, "percent_of_heat_capacity_that_carries_half_the_heat": 0.89}, "frequency_below_which_heat_is_carried_cm-1": {"50%": 50, "90%": 189}, "percent_of_heat_by_frequency_cm-1": {"0 to 50": 50, "50 to 100": 27, "100 to 150": 10, "150 to 200": 4, "200 to 250": 2, "250 to 300": 2, "over 300": 5}, "percent_of_heat_by_branch": {"1": 30, "2": 29, "3": 19, "4": 2, "5": 3, "6": 2, "7 to 27": 16}, "modes_that_carry_the_most_heat": [{"branch": 1, "at": "q = (1/5, 0, −1/7)", "equivalent_wavevectors": 2, "frequency_cm-1": 15, "speed_km_per_s": 3.9, "lifetime_ps": 50, "percent_of_heat": 3.7}, {"branch": 2, "at": "q = (0, 1/15, 0)", "equivalent_wavevectors": 2, "frequency_cm-1": 19, "speed_km_per_s": 3.2, "lifetime_ps": 64, "percent_of_heat": 3.4}, {"branch": 1, "at": "q = (1/5, 1/15, −1/7)", "equivalent_wavevectors": 4, "frequency_cm-1": 23, "speed_km_per_s": 3.1, "lifetime_ps": 31, "percent_of_heat": 2.6}, {"branch": 2, "at": "q = (0, 0, 1/7)", "equivalent_wavevectors": 2, "frequency_cm-1": 21, "speed_km_per_s": 2.9, "lifetime_ps": 53, "percent_of_heat": 2.4}, {"branch": 2, "at": "q = (1/5, 1/15, −1/7)", "equivalent_wavevectors": 4, "frequency_cm-1": 26, "speed_km_per_s": 3.2, "lifetime_ps": 20, "percent_of_heat": 1.8}, {"branch": 3, "at": "q = (1/5, 0, −1/7)", "equivalent_wavevectors": 2, "frequency_cm-1": 27, "speed_km_per_s": 4.5, "lifetime_ps": 15, "percent_of_heat": 1.5}, {"branch": 3, "at": "q = (0, 1/15, 0)", "equivalent_wavevectors": 2, "frequency_cm-1": 37, "speed_km_per_s": 5.9, "lifetime_ps": 7.2, "percent_of_heat": 1.3}, {"branch": 3, "at": "q = (1/5, 0, 0)", "equivalent_wavevectors": 2, "frequency_cm-1": 29, "speed_km_per_s": 4.6, "lifetime_ps": 12, "percent_of_heat": 1.3}], "heat_capacity_weighted_anharmonic_linewidth_percent_of_frequency": 7.4, "cubic_forces_at_classical_thermal_displacements_percent_of_harmonic": 27, "four_phonon_percent_of_heat_carrying_phonons_scattering": 11, "tunnelling_percent_of_conductivity": 18}, "structure": {"cell": {"a": 12.542, "b": 3.656, "c": 8.759, "beta": 127.1}, "sites": [["K", "4i", 0.1822, 0, 0.7928], ["Na", "4i", 0.3536, 0, 0.6153], ["Ce", "2a", 0, 0, 0], ["O", "4i", 0.198, 0, 0.2833], ["O", "4i", 0.4375, 0, 0.0997]], "relaxed_in": "r²SCAN", "starting_structure": "a calculated one from the Alexandria database"}, "ground_state": {"method": "r²SCAN", "program": "dft", "energy_above_hull_meV_per_atom": 8, "magnetic_order": "none"}, "notes_on_the_results": {"notes": ["The direction of the lowest principal value lies 9° from a.", "The conductivity would be 12% higher without four-phonon scattering, and 1% lower in the relaxation-time approximation.", "Our own correction for the longest sound waves, which phono3py's mesh samples poorly, gives 11% of the conductivity.", "The grains' walls are taken to scatter every phonon. The conductivity in grains includes 0.38 W/(m K) of tunnelling, which was calculated again with the walls' scattering added to the modes' widths. The values by axis within one grain include tunnelling.", "Tunnelling isn't calculated again for the mean values without four-phonon scattering and with one isotope of each element, but is held at 0.38 W/(m K).", "By the fitted force constants, the lowest optical mode at Γ is 109 cm⁻¹, moving the atoms mostly along b, with 66% of its kinetic energy on K and 33% on Ce; and the lowest mode of the waves that double the cell, at q = (0, 0, 1/2), is 37 cm⁻¹, moving the atoms mostly along a, with 52% of its kinetic energy on Ce, 24% on K and 19% on O (11% on O2). Under 40 cm⁻¹ the fit can be off by tens of cm⁻¹, and can hide a weak instability. A mode can be low because its atoms are heavy, so these shares needn't show which atom is held most loosely.", "At 600 K its phonons are strongly damped. Heat then also shifts their frequencies, which is left out, and can change the value by a third or more.", "A separate calculation of its harmonic spectrum, by frozen waves, found no imaginary mode at its own wavevectors."]}, "run_times": {"this_property": ["Drawing of randomly displaced supercells: 1 s on 4 vCPUs (Intel Xeon).", "r²SCAN single point, 110 runs: from 16 s (27 atoms, 2×2×2 k-mesh) to 50 s (36 atoms, 2×2×2 k-mesh) on 4 vCPUs (Intel Xeon), summing to 50 min.", "r²SCAN single point, 52 runs (45 atoms): from 6 s (2×2×2 k-mesh) to 17 s (9 k-points) on 16 vCPUs, summing to 7.3 min.", "r²SCAN DFPT permittivity and Born charges with their ground state (9 atoms, 108 k-points, 160-point k-mesh for the field's response in a reduced basis, 384-point k-mesh for the sum of the electric susceptibility): 71 s on 16 vCPUs (AMD EPYC).", "phono3py and FourPhonon, phonon Boltzmann transport with three-phonon scattering and randomly sampled four-phonon processes, after a fit of force constants to given forces (9 atoms, 1,050 three-phonon q-points): 4.5 min on 16 vCPUs (Intel Xeon).", "Together these used 6.8 vCPU-hours."]}}